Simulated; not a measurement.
{"formula": "YMg2As2", "space_group": "P-3m1", "property": "orbital make-up of the electronic states", "method": {"name": "r²SCAN, with Löwdin's projections of the states", "program": "our DFT code", "known_error": "In our tests on 61 crystals, our DFT code and VASP agreed within 0.05 eV on a centre and 1 point on a share nine times in ten, but another choice of orbitals often changes a share by 10 to 60% of itself, and typically moves a centre by 0.1 eV, or by 0.3 for an early metal's d and 0.7 for a metal's p."}, "notes": ["Our DFT code projects the states on free atoms' orbitals, made orthogonal by Löwdin's method, and our own script averages over energy, so counts and shares are approximate.", "A shell's centre is the mean energy of the middle 80% of its filled states, over all its element's atoms, and its marks are the means around their 10% and 90% points. Its count includes its share of the bonds, so a formally empty shell has one too.", "Energies are from the Fermi level, and states are counted down to −17 eV. A shell may have gaps between its marks, so its centre is a mean and needn't be a level. Weight in a distant band can pull a mark far out, and the centre too.", "Densities of states are of both spins, and are converged to about 5%, except beside narrow peaks and in dips. Those at the Fermi level are averaged over about 0.1 eV, so beside a steep edge they take in its tail.", "The rest of the states lies in shells that aren't named, such as most elements' outer s, or in no orbital, as between the atoms. Most metals' empty p shells aren't projected on, so their neighbours' counts and shares take in part of that weight.", "The d shell of Y is wide enough to take in part of the neighbours' states, so its weight in the filled states and at the Fermi level can be too high."], "structure": {"cell": {"a": 4.305, "c": 6.926}, "sites": [["Y", "1a", 0, 0, 0], ["Mg", "2d", "1/3", "2/3", 0.3602], ["As", "2d", "1/3", "2/3", 0.7532]], "relaxed_in": "r²SCAN", "starting_structure": "a calculated one from the Alexandria database"}, "values": {"filled_shells": {"Y 4d": {"electrons_per_atom": 2.2, "centre_eV": null, "lower_mark_eV": null, "upper_mark_eV": -0.2}, "As 4s": {"electrons_per_atom": 1.7, "centre_eV": -12.23, "lower_mark_eV": -12.7, "upper_mark_eV": -10.7}, "As 4p": {"electrons_per_atom": 4.6, "centre_eV": -4.13, "lower_mark_eV": -5.8, "upper_mark_eV": -2.9}}, "states_at_the_fermi_level_per_eV_per_atom": 0.29, "mean_states_per_eV_per_atom_in_ranges_from_the_fermi_level": {"−1.5 to 0 eV": 0.13, "−0.3 to 0 eV": 0.27, "0 to 0.3 eV": 0.39, "0 to 1.5 eV": 0.49}, "shares_at_the_fermi_level_percent": {"Y 4d": 69, "As 4p": 10, "As 4s": 1, "the rest": 20}, "states_at_the_fermi_level_per_eV_per_atom_of_its_element": {"Y 4d": 1.02, "As 4s": 0.01, "As 4p": 0.071}}, "ground_state": {"method": "r²SCAN", "program": "our DFT code", "energy_above_hull_meV_per_atom": 94, "magnetic_order": "none"}, "notes_on_the_results": {"notes": ["Part of Y 4d lies far down, among the s bands, which pull its lower mark down to −9.3 eV, and can pull its centre too, which comes out at −3.27 eV, so neither is given as a value.", "Within 1.5 eV of the Fermi level the density of states, per eV and atom and averaged over about 0.1 eV, is highest (0.72) at +0.80 eV. Unaveraged, it is under 0.002, as in a gap or a very light band, from about −1.93 to −0.93 eV."]}, "run_times": {"this_property": ["Our DFT code, r²SCAN single point with density of states (5 atoms, 500 k-points, 3,240-point k-mesh for the density of states): 37 s on 4 vCPUs (Intel Xeon)."]}}